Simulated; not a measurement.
{"formula": "Np(PO4)Cl", "space_group": "C2/m", "property": "refractive index and optical absorption", "method": {"name": "r²SCAN by independent particles, moved to HSE06's gap, without excitons, local fields, phonons or spin–orbit coupling", "program": "dft", "known_error": "We have no test on magnets, and in our tests on 54 other crystals with direct gaps over 1.2 eV, it missed the refractive index measured below the gap by 3% on average."}, "notes": ["Spin–orbit coupling, which is left out, splits a partly filled f shell, and may change the gap and this spectrum markedly.", "The onsets share the error of HSE06's gap. We have no test on such magnets, and in our tests on four magnetic dioxides of actinides HSE06 missed the measured gap by 0.3 eV on average.", "The remaining notes are on the crystal's structure and ground state.", "A partly filled 5f shell has several states in r²SCAN, and a calculation can end in one that is up to 0.1 eV per atom above the lowest, with another gap and another ranking of the magnetic orders.", "The ground state's moments on neptunium are the spins alone, without the orbital moments that spin–orbit coupling brings. The real moments on neptunium, and their order, may be quite different, or they may vanish.", "r²SCAN puts the filled 5f levels of neptunium too high and the empty ones too low, so the real gap may be much wider than r²SCAN's, as it was by 1.5 to 2 eV in our tests of three dioxides.", "r²SCAN can choose the wrong magnetic order, or give one to a crystal that really has none."], "caution": "Some of these results are doubtful; see the notes after them.", "values": {"refractive_index_at_long_wavelengths": 1.89, "electronic_permittivity": 3.55, "refractive_index_at_589_nm": 1.93, "refractive_index_at_589_nm_by_polarisation": {"along b": 1.84, "nearly perpendicular to the ab plane": 1.92, "at 7° from a": 2.02}, "birefringence_at_long_wavelengths": 0.161, "birefringence_at_589_nm": 0.185, "abbe_number": 26, "onset_of_direct_absorption_at_1_per_μm_eV": 3.43, "onset_above_band_gap_eV": 0.04, "onset_of_direct_absorption_at_10_per_μm_eV": 4.5, "direct_absorption_at_589_nm_per_μm": 0, "efficiency_of_an_ideal_solar_cell_0.5_μm_thick_by_direct_absorption_percent": 1.5}, "structure": {"cell": {"a": 9.707, "b": 6.894, "c": 6.484, "beta": 104.13}, "sites": [["Np", "4i", 0.2358, 0, 0.1525], ["P", "4i", 0.365, 0, 0.7372], ["O", "4i", 0.288, 0, 0.5025], ["O", "4i", 0.4755, 0, 0.2331], ["O", "8j", 0.1853, 0.325, 0.1469], ["Cl", "4i", 0.0217, 0, 0.7618]], "relaxed_in": "r²SCAN", "starting_structure": "a calculated one from the Alexandria database"}, "ground_state": {"method": "r²SCAN", "program": "dft", "energy_above_hull_meV_per_atom": 0, "magnetic_order": "antiferromagnetic"}, "notes_on_the_results": {"notes": ["Every transition is moved up by 1.91 eV, which makes the least direct gap 3.43 eV, as in HSE06. The band gap in HSE06 is 3.40 eV, and without phonons nothing is absorbed between the two.", "The transition across r²SCAN's least direct gap is weak: its Kane energy 2|p|²/m is 0.02 eV, as a mean over polarisations. No transition at that point up to 3.0 eV higher has a mean Kane energy of 1 eV.", "Some polarisation reaches 1 per μm at 3.43 eV, and at 3.52 eV all of them do, a spread of 0.08 eV. The first polarisation lies at 6° from a and the last nearly perpendicular to the ab plane, 78° apart.", "Up to 10 eV, the mean ε₂, smoothed by 0.1 eV, has peaks of 0.52 at 3.8 eV, 2.2 at 5.8 eV, 1.6 at 7.9 eV and 1.9 at 8.6 eV.", "The shift exceeds the gap that it corrects, so the strength of the absorption near the edge is uncertain. Where that absorption is strong, the index is uncertain too, even at long wavelengths. In a magnet one shift for all transitions is crude, and those within an ion's own shell, which colour many such crystals, are missing. Local fields, which are strong in a molecule or a molecular ion, would lower the index most along its bonds, and can halve the birefringence. With Np, spin–orbit coupling could lower the edge by anything from almost nothing to about 1.2 eV, and no value from this spectrum is corrected for that. If p, d or f levels of Np form a band edge, spin–orbit coupling mixes them, which can brighten a weak or forbidden transition, though not one that parity forbids, and can shrink the spread between polarisations. r²SCAN misplaces the f levels of Np, so the transitions from or to them are unreliable."]}, "run_times": {"this_property": ["HSE06 single point with band energies (28 atoms, 30 k-points, bands at 6 k-points, spin-polarised): 18 min on 16 vCPUs (Intel Xeon).", "HSE06 single point with band energies (28 atoms, 30 k-points, bands at 6 k-points, spin-polarised): 10 min on 32 vCPUs (Intel Xeon).", "PBEsol+U single point, 2 runs (28 atoms, 9 k-points, spin-polarised): 15 to 34 s each on 4 vCPUs (Intel Xeon).", "PBEsol+U search for the lowest filling of the orbitals (28 atoms, 9 k-points, spin-polarised, light settings): 5.7 min on 4 vCPUs (Intel Xeon).", "r²SCAN single point with independent-particle optics, 2 runs (28 atoms, 96 k-points, spin-polarised): 74 s (1 k-point for the optics, 89 empty bands) and 32 min (136 empty bands, k·p interpolation between the k-points) on 16 vCPUs (Intel Xeon).", "Together these used 20 vCPU-hours."]}}